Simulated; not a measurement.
{"formula": "Y2AgZnAs2O2", "space_group": "P-4m2", "property": "plasma frequency and Fermi velocity", "method": {"name": "r²SCAN", "program": "The DFT code and BoltzTraP2 26.3.1", "known_error": "In our tests on 28 metals, its plasma frequencies missed the measured ones by 13% in the median and were mostly too high, most of all in the magnets Fe and FeSn, at 1.7 and 2.6 times the measured."}, "notes": ["BoltzTraP2 interpolated the bands from 360 irreducible k-points. The sums over the Fermi surface are at 300 K, without spin–orbit coupling. The plasma frequency is Drude's, unscreened. All electrons are taken to have one mean free path λ, which isn't calculated. Correlations that make electrons heavier are left out."], "values": {"plasma_frequency_eV": 3.17, "rms_fermi_velocity_1e5_m_per_s": 6.13, "resistivity_times_mean_free_path_1e-16_ohm_m2": 31.2, "lowest_plasma_frequency_eV": 0.5, "highest_plasma_frequency_eV": 3.87, "resistivity_times_mean_free_path_along_best_axis_1e-16_ohm_m2": 21.0, "resistivity_times_mean_free_path_along_worst_axis_1e-16_ohm_m2": null}, "structure": {"cell": {"a": 3.917, "c": 9.227}, "sites": [["Y", "2g", 0, 0.5, 0.3817], ["Ag", "1a", 0, 0, 0], ["Zn", "1b", 0.5, 0.5, 0], ["As", "2g", 0, 0.5, 0.8115], ["O", "1c", 0.5, 0.5, 0.5], ["O", "1d", 0, 0, 0.5]], "relaxed_in": "r²SCAN", "starting_structure": "a calculated one from the Open Quantum Materials Database"}, "ground_state": {"method": "r²SCAN", "program": "dft", "energy_above_hull_meV_per_atom": 76, "magnetic_order": "none"}, "notes_on_the_results": {"notes": ["The plasma frequency is 3.87 eV in the ab plane and 0.50 along c, with a root mean square of 3.17. On their own k-mesh, these sums have 0.18 states per eV and atom at the Fermi level.", "The resistivity times λ is 21.0 × 10⁻¹⁶ Ω m² in the ab plane and 1100 along c, with a harmonic mean of 31.2. A product of over 999 isn't given as a value, since it is only rough, and the k-mesh's noise can make it far too low."]}, "run_times": {"this_property": ["r²SCAN single point with band energies, 2 runs (8 atoms, 294 k-points): 23 s (bands at 72 k-points) and 32 s (bands at 147 k-points) on 4 vCPUs (AMD EPYC).", "r²SCAN single point with band energies, 3 runs (8 atoms, 294 k-points): from 11 s (bands at 360 k-points) to 17 s (bands at 320 k-points) on 16 vCPUs (AMD EPYC), summing to 43 s.", "BoltzTraP2, band interpolation and Boltzmann transport, 3 runs (8 atoms, 3 bands): from 4 s (72 irreducible k-points) to 4 s (360 irreducible k-points) on 4 vCPUs (AMD EPYC), summing to 12 s.", "Together these used 16 vCPU-minutes."]}}